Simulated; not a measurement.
{"formula": "FrLiAmO3", "space_group": "Cmcm", "property": "magnetic ordering temperature, exchange couplings and magnons", "method": {"name": "r²SCAN linear response, with a classical Monte Carlo", "program": "The DFT code and UppASD 6.0.2", "known_error": "Our tests had too few crystals with such spins to give its error, but a weak ferromagnet's temperature can be over ten times too high."}, "notes": ["These values belong to the calculated collinear order, which may well not be the real one, and another order would have others.", "The spins are turned slightly, with all the electrons free to relax, and the energy is mapped on E = −Σ J e·e over pairs of unit vectors, so a positive J favours parallel spins.", "The response is on a k-mesh of 540 points, with 132 empty bands and a smearing of 0.1 eV.", "The Curie–Weiss temperature is much rougher than an ordering temperature, and can have the wrong sign where couplings compete.", "An element's sites are numbered as they come in the structure.", "The remaining notes are on the crystal's structure and ground state.", "Nearly all the compounds of Am and Fr from which the hull is built are copies of like elements' compounds, so a missing competing phase is likelier than usual.", "A partly filled 5f shell has several states in r²SCAN, and a calculation can end in one that is up to 0.1 eV per atom above the lowest, with another gap and another ranking of the magnetic orders. In our tests against measurement, r²SCAN bound trivalent americium too weakly, by about 0.8 eV for each Am atom, and tetravalent by 0.4. So it can make americium divalent where it really isn't.", "The ground state's moments on americium are the spins alone, without the orbital moments that spin–orbit coupling brings. In trivalent americium, the usual kind, the orbital moment cancels the spin, so americium may really have no moment.", "r²SCAN can give a metal moments that are too large, or that the real one lacks, and can choose the wrong order."], "caution": "Some of these results are doubtful; see the notes after them.", "structure": {"cell": {"a": 3.577, "b": 13.296, "c": 8.93}, "sites": [["Fr", "4c", 0, 0.2656, 0.25], ["Li", "4c", 0, 0.5421, 0.25], ["Am", "4a", 0, 0, 0], ["O", "4c", 0, 0.9734, 0.25], ["O", "8f", 0, 0.4033, 0.5503]], "relaxed_in": "r²SCAN", "starting_structure": "a guess, made by putting other elements into another crystal's structure, with its cell estimated from like compounds, by learned potentials and a fit to DFT's volumes"}, "values": {"curie_temperature_K": null}, "ground_state": {"method": "r²SCAN", "program": "dft", "energy_above_hull_meV_per_atom": 0, "magnetic_order": "ferromagnetic", "kind_of_order_is_decided_in_this_method": false}, "notes_on_the_results": {"notes": ["Because of the f moments of Am, none of the figures below is given as a value.", "An oxide or a halide without a gap is often a false metal, whose couplings can be far from the real crystal's.", "In this calculation it is a metal. Its spins are Am 5.00 μB, with what they induce around them. The moments on O1 (0.12 μB) and O2 (0.13 μB) count as induced, and not as spins. Spin–orbit coupling is left out, and the functional describes the f moments of Am badly, so what follows may be far from the truth.", "The chief couplings in meV, each with the first atom's number of such neighbours: Am–Am +39.1 (2 at 3.58 Å), +45.1 (2 at 4.47 Å), −0.5 (4 at 5.72 Å), +1.5 (2 at 7.15 Å), +0.02 (4 at 8.54 Å).", "All of one atom's couplings add up to: Am +170 meV. The model fades them out between 7 and 14 Å, and each sum is of the faded ones, though the chief couplings are given whole.", "In the model this order is stable against every small turn, so no spiral, canting or other order lies lower.", "In a classical Monte Carlo (UppASD) it orders at 307 K, against 659 K in mean field. In one direction its order has next to no stiffness, since its layers or chains are hardly coupled or since couplings cancel, and a lone layer or chain of such spins never quite orders. So the Monte Carlo's figure is only an estimate: the temperature at which the order spreads across the finite sample that was simulated, or across one of its layers. Whether and where the real crystal orders would depend on its anisotropy and on quantum fluctuations, which are left out. The Curie–Weiss temperature is +659 K.", "Magnons, by UppASD's linear spin-wave theory without anisotropy: their band is 135 meV wide, and the stiffness D of ħω = Dq² is 58 meV Å², the geometric mean of three principal values that run from 2.4 to 360. That is an exchange stiffness A of 1.1 pJ/m. The higher magnons would be broadened by the electrons' spin flips.", "The remaining notes are on the crystal's structure and ground state.", "The magnetic order is undecided, since the lowest states are too close to rank with confidence.", "r²SCAN puts the filled 5f levels of americium too high and the empty ones too low, which can close a gap, and then makes its magnetic order unreliable. Such salts are usually insulators, so the real crystal may well have a gap."]}, "run_times": {"this_property": ["r²SCAN single point (12 atoms, 80 k-points, spin-polarised, light settings): 37 s on 4 vCPUs (Intel Xeon).", "r²SCAN single point with exchange couplings (12 atoms, 540 k-points, spin-polarised): 65 min on 16 vCPUs (Intel Xeon).", "UppASD, classical Heisenberg Monte Carlo temperature scan with the model's ground state and spin waves (2 spins and 98 couplings per cell, supercells of some thousands of spins): 41 s on 16 vCPUs (AMD EPYC).", "Together these used 17 vCPU-hours."]}}